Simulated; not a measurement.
{"formula": "InAlCrF6", "space_group": "C2", "property": "relaxed structure and formation energy", "method": {"name": "r²SCAN+U (U = 1 eV on Cr)", "program": "dft", "known_error": "On oxides and halides with a U in our tests, it missed measured formation enthalpies by 0.03 eV per atom and volumes by 1% on average. Its competing phases and elements may have used any of our builds. Put on one zero, their energies agreed within 0.13 meV per atom in nine of ten, but about one magnetic run in fifty ended in another state."}, "notes": ["A learned potential took the relaxation's first steps, and DFT finished it. No distortion of lower symmetry was looked for, except any that an order of spins or orbitals brings, so the crystal may be unstable against one.", "The hull is built from a list of measured and predicted phases of these elements, in the same method. Most of those were relaxed by a learned potential and then loosely by DFT, which in a few left the potential's cell as it was.", "The energies of the metals with a U, and of O₂, F₂ and Cl₂, each have a shift that is fitted to measured formation enthalpies.", "In our tests on fluorides of Cr and Co, the method favoured the metal's higher valence by about 0.2 eV per metal atom, which bears on the energy above the hull.", "A label such as F1 counts that element's sites, in the structure's order.", "Our list of phases has no other structure of this formula, so none was compared.", "In our tests on five chlorides and bromides, the gap in r²SCAN with a U was up to 1.5 eV too narrow. We have tested no fluoride, whose gap may be several eV too narrow.", "r²SCAN+U can choose the wrong magnetic order, or give one to a crystal that really has none."], "caution": "Some of these results are doubtful; see the notes after them.", "structure": {"cell": {"a": 5.537, "b": 8.86, "c": 5.88, "beta": 91.19}, "sites": [["In", "2a", 0, 0, 0], ["Al", "2b", 0, 0.3226, 0.5], ["Cr", "2b", 0, 0.6607, 0.5], ["F", "4c", 0.1165, 0.4801, 0.6758], ["F", "4c", 0.1304, 0.189, 0.6928], ["F", "4c", 0.2144, 0.816, 0.6516]], "relaxed_in": "r²SCAN+U (U = 1 eV on Cr)", "before_relaxation": {"source": "a calculated one from the Alexandria database", "space_group": "C2", "cell": {"a": 5.57, "b": 9.122, "c": 5.904, "beta": 90.75}, "sites": [["In", "2a", 0, 0, 0], ["Al", "2b", 0, 0.3245, 0.5], ["Cr", "2b", 0, 0.6603, 0.5], ["F", "4c", 0.1152, 0.4791, 0.6779], ["F", "4c", 0.136, 0.193, 0.6915], ["F", "4c", 0.2139, 0.8156, 0.6581]]}}, "values": {"formation_energy_eV_per_atom": -2.975, "energy_above_hull_meV_per_atom": 105, "band_gap_eV": 2.2, "gap_is_direct": false, "least_direct_gap_eV": 2.27, "density_g_per_cm3": 3.54, "volume_Å3_per_atom": 16.02, "magnetic_order": "ferromagnetic", "kind_of_order_is_decided_in_this_method": false, "net_moment_μB_per_formula_unit": 4.0, "dimensions_of_bonding": 3, "is_polar": true, "nearest_neighbours_Å": {"Al–F": 1.78, "Cr–F": 2.0, "In–F": 2.58}, "neighbours": {"In": "6 F (2 at 2.58, 2 at 2.83 and 2 at 2.89 Å)", "Al": "6 F (2 at 1.78, 2 at 1.83 and 2 at 1.84 Å) [AlF₆ octahedron, angles 82 to 97°]", "Cr": "6 F (2 at 2.00, 2 at 2.01 and 2 at 2.37 Å)", "F1": "1 Al at 1.84 Å, 1 Cr at 2.00 Å (Al–F–Cr 102°) and 1 In at 2.83 Å", "F2": "1 Al at 1.78 Å, 1 Cr at 2.37 Å and 1 In at 2.58 Å", "F3": "1 Al at 1.83 Å, 1 Cr at 2.01 Å (Al–F–Cr 108°) and 1 In at 2.89 Å"}, "shortest_distances_of_other_pairs_Å": {"Al–Cr": 3.0}, "lowest_mixture_of_other_formulas": [{"formula": "AlF3", "space_group": "R-3c", "share_of_atoms": 0.444, "formation_energy_eV_per_atom": -3.886, "structure_is_from": "the Materials Project"}, {"formula": "CrF3", "space_group": "R-3c", "share_of_atoms": 0.444, "formation_energy_eV_per_atom": -3.044, "structure_is_from": "the Materials Project"}, {"formula": "In", "share_of_atoms": 0.111}], "energy_above_that_mixture_meV_per_atom": 105}, "notes_on_the_results": {"notes": ["Another state ties with parallel spins, which are shown by convention.", "The lowest orders that were compared lie within 1 meV per magnetic atom of each other, so in this method the crystal would order only below about 10 K, if at all, unless other pairs of spins couple more strongly.", "Through its 6 F, In shares corners with 6 Al and 6 Cr. Through its 6 F, Al shares edges with 3 Cr, and corners with 6 In. Through its 6 F, Cr shares edges with 3 Al, and corners with 6 In.", "The formation energy is relative to tetragonal In, fcc Al, Cr's fitted energy and F₂'s fitted energy.", "The magnetic order is undecided, since the lowest states are too close to rank with confidence.", "The gap depends on the order: in r²SCAN+U and on the same k-points, another state, with opposed spins and no net moment, has a gap that is 0.07 eV wider.", "Occupations of the d shells' natural orbitals, out of 1 for each spin, with U = 1 eV on Cr: Cr, majority 0.99 × 3, 0.96, 0.17 and minority 0.12, 0.07, 0.04 × 2, 0.03.", "The electrons with a U may settle in several states, and this is the lowest that a search found in this cell.", "The band gap is indirect, from Γ to the zone-boundary point k = (0, 1, 0.5). Both edges of the gap belong to the majority spin. The least direct gap within one spin lies at the zone-boundary point k = (0, 1, 0.5). Here k is in the reciprocal axes of the conventional cell."]}, "run_times": {"relaxation_and_ground_state": ["The learned potential PET-OMat, first guess at the structure, which DFT may not use (9 atoms): 11 s on 4 vCPUs (Intel Xeon).", "r²SCAN+U single point, 9 runs (spin-polarised): from 9 s (9 atoms, 45 k-points, light settings) to 18 s (18 atoms, 32 k-points, light settings) on 4 vCPUs (AMD EPYC), summing to 2.1 min.", "r²SCAN+U single point, 2 runs (18 atoms, 32 k-points, spin-polarised, light settings): 9 to 12 s each on 16 vCPUs (AMD EPYC).", "r²SCAN+U search for the lowest filling of the orbitals, 2 runs (9 atoms, 3×3×3 k-mesh, spin-polarised, light settings): 9 s each on 4 vCPUs (AMD EPYC).", "r²SCAN+U relaxation, 4 runs (spin-polarised): from 18 s (9 atoms, 288 k-points, 2 steps) to 27 s (18 atoms, 180 k-points, 2 steps) on 16 vCPUs (AMD EPYC), summing to 89 s.", "r²SCAN+U single point with band energies, 2 runs (9 atoms, 360 k-points, spin-polarised): 18 s (bands at 36 k-points) and 21 s (bands at 115 k-points) on 16 vCPUs (AMD EPYC).", "Together these used 50 vCPU-minutes."]}}